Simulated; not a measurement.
{"formula": "SrPdAs", "space_group": "I4_1md", "property": "orbital make-up of the electronic states", "method": {"name": "r²SCAN, with Löwdin's projections of the states", "program": "our DFT code", "known_error": "In our tests on 61 crystals, our DFT code and VASP agreed within 0.05 eV on a centre and 1 point on a share nine times in ten, but another choice of orbitals often changes a share by 10 to 60% of itself, and typically moves a centre by 0.1 eV, or by 0.3 for an early metal's d and 0.7 for a metal's p."}, "notes": ["Our DFT code projects the states on free atoms' orbitals, made orthogonal by Löwdin's method, and our own script averages over energy, so counts and shares are approximate.", "A shell's centre is the mean energy of the middle 80% of its filled states, over all its element's atoms, and its marks are the means around their 10% and 90% points. Its count includes its share of the bonds, so a formally empty shell has one too.", "Energies are from the Fermi level, and states are counted down to −12 eV, or −17 for As 4s and As 4p. A shell may have gaps between its marks, so its centre is a mean and needn't be a level. Weight in a distant band can pull a mark far out, and the centre too.", "Densities of states are of both spins, and are converged to about 5%, except beside narrow peaks and in dips. Those at the Fermi level are averaged over about 0.1 eV, so beside a steep edge they take in its tail.", "The rest of the states lies in shells that aren't named, such as most elements' outer s, or in no orbital, as between the atoms. Most metals' empty p shells aren't projected on, so their neighbours' counts and shares take in part of that weight.", "The empty d shell of Sr is projected on for the shares, and not for the counts.", "The d shell of Sr is wide enough to take in part of the neighbours' states, so its weight at the Fermi level can be too high."], "values": {"filled_shells": {"Pd 4d": {"electrons_per_atom": 9.4, "centre_eV": -3.01, "lower_mark_eV": -4.4, "upper_mark_eV": -1.5}, "As 4s": {"electrons_per_atom": 1.7, "centre_eV": -10.91, "lower_mark_eV": -11.2, "upper_mark_eV": -6.9}, "As 4p": {"electrons_per_atom": 4.2, "centre_eV": -2.68, "lower_mark_eV": -4.6, "upper_mark_eV": -0.5}}, "states_at_the_fermi_level_per_eV_per_atom": 0.39, "mean_states_per_eV_per_atom_in_ranges_from_the_fermi_level": {"−1.5 to 0 eV": 0.64, "−0.3 to 0 eV": 0.49, "0 to 0.3 eV": 0.37, "0 to 1.5 eV": 0.28}, "shares_at_the_fermi_level_percent": {"As 4p": 47, "Pd 4d": 28, "Sr 4d": 17, "As 4s": 1, "the rest": 7}, "states_at_the_fermi_level_per_eV_per_atom_of_its_element": {"Sr 4d": 0.2, "Pd 4d": 0.33, "As 4s": 0.017, "As 4p": 0.55}}, "structure": {"cell": {"a": 4.328, "c": 14.995}, "sites": [["Sr", "4a", 0, 0, 0], ["Pd", "4a", 0, 0, 0.4162], ["As", "4a", 0, 0, 0.5825]], "relaxed_in": "r²SCAN", "starting_structure": "a calculated one from the Alexandria database"}, "ground_state": {"method": "r²SCAN", "program": "our DFT code", "energy_above_hull_meV_per_atom": 0, "magnetic_order": "none"}, "notes_on_the_results": {"notes": ["Within 1.5 eV of the Fermi level the density of states, per eV and atom and averaged over about 0.1 eV, is highest (0.89) at −1.10 eV. Within 1.5 eV of the Fermi level it is lowest (0.18) at +1.25 eV."]}, "run_times": {"this_property": ["Our DFT code, r²SCAN single point with density of states, 2 runs (6 atoms, 9×9×9 k-mesh, 16×16×16 k-mesh for the density of states): 49 to 50 s each on 16 vCPUs (Intel Xeon).", "Of these, the runs added for the analysis of the shells (methods run: r²SCAN) used 13 vCPU-minutes.", "Of these, the runs added for the analysis of the Fermi level (methods run: r²SCAN) used 13 vCPU-minutes.", "A calculation may also rest on runs that weren't added for it."]}}